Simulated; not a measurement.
{"formula": "BiGaV2O8", "space_group": "P-3m1", "property": "orbital make-up of the electronic states", "method": {"name": "r²SCAN, with Löwdin's projections of the states", "program": "our DFT code", "known_error": "In our tests on 61 crystals, our DFT code and VASP agreed within 0.05 eV on a centre and 1 point on a share nine times in ten, but another choice of orbitals often changes a share by 10 to 60% of itself, and typically moves a centre by 0.1 eV, or by 0.3 for an early metal's d and 0.7 for a metal's p."}, "notes": ["Our DFT code projects the states on free atoms' orbitals, made orthogonal by Löwdin's method, and our own script averages over energy, so counts and shares are approximate.", "A shell's centre is the mean energy of the middle 80% of its filled states, over all its element's atoms, and its marks are the means around their 10% and 90% points. Its count includes its share of the bonds, so a formally empty shell has one too.", "What a shell has below the lowest energy that is counted, as in the 2s bands of N, O and F, is left out, so its count can be short.", "Energies are from the valence-band top, and states are counted down to −12 eV, or −17 for Bi 6s and Ga 4s. A shell may have gaps between its marks, so its centre is a mean and needn't be a level. Weight in a distant band can pull a mark far out, and the centre too.", "The shares of the highest filled and the lowest empty state are means over any states that are degenerate with them. Those within 0.3 eV can differ, since a flatter band nearby can outweigh that state.", "The rest of the states lies in shells that aren't named, such as most elements' outer s, or in no orbital, as between the atoms. Most metals' empty p shells aren't projected on, so their neighbours' counts and shares take in part of that weight.", "These states are calculated without spin–orbit coupling, which would split Bi 6p.", "The remaining notes are on the crystal's structure and ground state.", "With spin–orbit coupling a gap in r²SCAN is usually too narrow, so it needn't be nearer the real one than the gap without."], "structure": {"cell": {"a": 5.525, "c": 6.265}, "sites": [["Bi", "1a", 0, 0, 0], ["Ga", "1b", 0, 0, 0.5], ["V", "2d", "1/3", "2/3", 0.2249], ["O", "2d", "1/3", "2/3", 0.9656], ["O", "6i", 0.1581, 0.8419, 0.3005]], "relaxed_in": "r²SCAN", "starting_structure": "a calculated one from the Alexandria database"}, "values": {"filled_shells": {"Bi 6s": {"electrons_per_atom": 1.8, "centre_eV": -8.29, "lower_mark_eV": -9.4, "upper_mark_eV": -1.1}, "Bi 6p": {"electrons_per_atom": 1.1, "centre_eV": -3.77, "lower_mark_eV": -4.8, "upper_mark_eV": -1.8}, "Ga 4s": {"electrons_per_atom": 0.4, "centre_eV": -6.35, "lower_mark_eV": -6.5, "upper_mark_eV": -4.6}, "Ga 4p": {"electrons_per_atom": 0.7, "centre_eV": -4.24, "lower_mark_eV": -5.5, "upper_mark_eV": -2.4}, "V 3d": {"electrons_per_atom": 2.9, "centre_eV": -3.19, "lower_mark_eV": -4.8, "upper_mark_eV": -1.8}, "O 2p": {"electrons_per_atom": 4.8, "centre_eV": -2.34, "lower_mark_eV": -4.7, "upper_mark_eV": -0.7}}, "shares_within_0.3_eV_of_the_valence_band_top_percent": {"O 2p": 88, "Bi 6s": 8, "V 3d": 1, "the rest": 2}, "shares_within_0.3_eV_of_the_conduction_band_bottom_percent": {"V 3d": 56, "Bi 6p": 31, "O 2p": 10, "the rest": 3}, "shares_of_the_highest_filled_state_percent": {"O 2p": 88, "Bi 6s": 9, "V 3d": 2, "the rest": 1}, "shares_of_the_lowest_empty_state_percent": {"V 3d": 57, "Bi 6p": 34, "O 2p": 7, "the rest": 2}}, "ground_state": {"method": "r²SCAN", "program": "our DFT code", "energy_above_hull_meV_per_atom": 78, "magnetic_order": "none"}, "notes_on_the_results": {"notes": ["The remaining notes are on the crystal's structure and ground state.", "Without spin–orbit coupling, a wide gap in r²SCAN of an oxide of Bi is typically within about 10% of the measured edge of absorption."]}, "run_times": {"this_property": ["Our DFT code, r²SCAN single point with density of states (12 atoms, 144 k-points, 1,296-point k-mesh for the density of states): 11 s on 16 vCPUs (AMD EPYC)."]}}